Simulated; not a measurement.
{"formula": "Sr3Mg8Zn3", "space_group": "Immm", "property": "relaxed structure and formation energy", "method": {"name": "r²SCAN", "program": "dft", "known_error": "On alloys and other crystals with few anions or none in our tests, it missed measured formation enthalpies by 0.05 eV per atom and volumes by 1.5% on average. Its competing phases and elements may have used any of our builds. Put on one zero, their energies agreed within 0.13 meV per atom in nine of ten, but about one magnetic run in fifty ended in another state."}, "notes": ["A learned potential took the relaxation's first steps, and DFT finished it. No distortion of lower symmetry was looked for, except any that an order of spins or orbitals brings, so the crystal may be unstable against one.", "The hull is built from a list of measured and predicted phases of these elements, in the same method. Most of those were relaxed by a learned potential and then loosely by DFT, which in a few left the potential's cell as it was.", "The states at the Fermi level are averaged over about 0.1 eV.", "A label such as Sr1 counts that element's sites, in the structure's order.", "The formation energy is relative to fcc Sr (ferromagnetic in r²SCAN, unlike the real metal; the moments lower that metal by about 8 meV per Sr atom), hcp Mg and hcp Zn.", "Our list of phases has no other structure of this formula, so none was compared."], "structure": {"cell": {"a": 4.853, "b": 10.965, "c": 14.17}, "sites": [["Sr", "2a", 0, 0, 0], ["Sr", "4i", 0, 0, 0.3325], ["Mg", "8l", 0, 0.2865, 0.1043], ["Mg", "8l", 0, 0.3474, 0.3182], ["Zn", "2d", 0.5, 0, 0.5], ["Zn", "4h", 0, 0.2462, 0.5]], "relaxed_in": "r²SCAN", "before_relaxation": {"source": "a calculated one from the Alexandria database", "space_group": "Immm", "cell": {"a": 4.899, "b": 10.852, "c": 14.263}, "sites": [["Sr", "2a", 0, 0, 0], ["Sr", "4i", 0, 0, 0.3304], ["Mg", "8l", 0, 0.2856, 0.1069], ["Mg", "8l", 0, 0.3498, 0.318], ["Zn", "2d", 0.5, 0, 0.5], ["Zn", "4h", 0, 0.243, 0.5]]}}, "values": {"formation_energy_eV_per_atom": -0.067, "energy_above_hull_meV_per_atom": 71, "cohesive_energy_eV_per_atom": 1.74, "band_gap_eV": 0.0, "states_at_fermi_level_per_eV_per_atom": 0.51, "unenhanced_sommerfeld_coefficient_mJ_per_K2_per_mol_of_atoms": 1.2, "density_g_per_cm3": 2.88, "volume_Å3_per_atom": 26.93, "magnetic_order": "none", "dimensions_of_bonding": 3, "is_polar": false, "nearest_neighbours_Å": {"Mg–Zn": 2.77, "Sr–Zn": 3.39, "Sr–Mg": 3.47}, "neighbours": {"Sr1": "12 Mg (4 at 3.47 and 8 at 3.91 Å) and 4 Zn at 3.69 Å", "Sr2": "4 Zn (2 at 3.39 and 2 at 3.59 Å) and 10 Mg (4 at 3.49, 4 at 3.64 and 2 at 3.81 Å)", "Mg1": "3 Zn (1 at 2.77 and 2 at 2.86 Å), 4 Mg (1 at 2.96, 2 at 3.04 and 1 at 3.10 Å) and 3 Sr (1 at 3.47 and 2 at 3.49 Å)", "Mg2": "1 Zn at 2.80 Å, 4 Mg (2 at 3.04, 1 at 3.10 and 1 at 3.35 Å) and 5 Sr (2 at 3.64, 1 at 3.81 and 2 at 3.91 Å) [2 more Mg at 3.77 Å]", "Zn1": "4 Mg at 2.77 Å and 4 Sr at 3.39 Å", "Zn2": "6 Mg (2 at 2.80 and 4 at 2.86 Å), 4 Sr (2 at 3.59 and 2 at 3.69 Å) and 2 Zn at 3.63 Å"}, "lowest_mixture_of_other_formulas": [{"formula": "SrMg2Zn", "space_group": "Cmcm", "share_of_atoms": 0.728, "formation_energy_eV_per_atom": -0.156, "structure_is_from": "Alexandria"}, {"formula": "SrMg9Zn2", "space_group": "I4_1/amd", "share_of_atoms": 0.194, "formation_energy_eV_per_atom": -0.096, "structure_is_from": "Alexandria"}, {"formula": "Sr6Mg23", "space_group": "Fm-3m", "share_of_atoms": 0.078, "formation_energy_eV_per_atom": -0.082, "structure_is_from": "the Materials Project"}], "energy_above_that_mixture_meV_per_atom": 71}, "notes_on_the_results": {"notes": ["No moments survive from a start with parallel spins."]}, "run_times": {"relaxation_and_ground_state": ["The learned potential PET-MAD, first guess at the structure, which DFT may not use (14 atoms): 18 s on 4 vCPUs (AMD EPYC).", "r²SCAN single point, 2 runs (14 atoms): 10 s (96 k-points, light settings) and 32 s (45 k-points, spin-polarised) on 4 vCPUs (AMD EPYC).", "r²SCAN single point, 2 runs (14 atoms): 9 s (288 k-points) and 10 s (96 k-points, spin-polarised, light settings) on 16 vCPUs (AMD EPYC).", "r²SCAN relaxation, 2 runs (14 atoms, 4 steps): 13 s (135 k-points) and 16 s (288 k-points) on 16 vCPUs (AMD EPYC).", "r²SCAN single point with band energies (14 atoms, 135 k-points, bands at 118 k-points): 16 s on 16 vCPUs (AMD EPYC).", "Together these used 21 vCPU-minutes."]}}